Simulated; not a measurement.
{"material": "amorphous SiO₂/largely crystalline HfO₂ with an oxide layer of 50% Ga and 50% Mo", "family": "dipole layers between amorphous silica and largely crystalline hafnia", "design": {"dopant": "Ga", "codopant": "Mo", "share": 50}, "added_cations_1e14_per_cm2": {"Ga": 3.63, "Mo": 3.63}, "method": "Learned potentials made this structure. NEP89 quenched the two films, and PET-MAD relaxed them, and then, with every mass set to 25 u, melted the middle of the stack at 5000 K, held it at 3200 K for 4.5 ps, cooled it to 1400 K in 9 ps and then to 100 K, and relaxed it. r²SCAN at 500 eV (PAW, Γ point, dipole correction) then relaxed it for up to 12 steps, towards 0.12 eV/Å. Atoms tagged 0 stayed where the potentials put them, and those tagged 2 moved as one body. The undoped stacks' and crystalline oxides' values were calculated beforehand in the DFT code, with the same PAW files. A threshold shift is the vacuum step of a blank, which is the same stack with a layer of HfO₂, less this stack's.", "check_against_measurements": "This method missed its check: for six elements, differences between mean shifts were 0.32 V off, where 0.25 was allowed and predicting no change gives 0.44. That supports a large change's direction, and not its size. The other quantities are unchecked. No measured shift was compared for Ga. No measured shift was compared for Mo.", "limits": "There is no silicon channel, gate metal or fixed charge, and the layer was put at the interface by hand. The potentials have no explicit long-range electrostatics. PET-MAD's energies favour large dipoles more than r²SCAN's do, so it probably exaggerates differences between layers. The slab's free faces can set its gap. The melt's height is fixed by an assumed volume for each oxide, which the added thickness mostly repeats.", "note": "This is one small glass. Its step scatters from glass to glass by 0.6 to 1.2 V, depending on the layer, so only the mean of many is a prediction. A state's shares are as the DFT code divides it among the atoms, and another division would give other shares.", "zero_of_the_shifts": "The blank only adds HfO₂ to HfO₂, which should shift nothing, yet its vacuum step lies 0.26 ± 0.05 V from that of the stack with no layer, for an unknown cause. So the zero of these shifts is unsure by about that much, and those from the blank were mostly more negative than the measured ones.", "threshold_shift_of_all_cells_V": {"mean": -0.004, "standard_error": 0.075, "cells": 128, "mean_from_the_stack_with_no_layer": 0.261}, "r2SCAN": {"vacuum_step_hafnia_less_silica_eV": -2.225, "slab_gap_eV": 2.959, "highest_filled_state_shares": {"O": 0.96, "Si": 0.03, "Hf": 0.0, "Mo": 0.0, "Ga": 0.01}, "lowest_empty_state_shares": {"O": 0.37, "Si": 0.01, "Hf": 0.04, "Mo": 0.58, "Ga": 0.0}, "threshold_shift_V": 1.08, "largest_force_left_eV_per_angstrom": 0.088, "dopants": {"Ga": {"effective_coordination_number": 3.82, "oxygen_bond_angstrom": 1.844, "share_of_its_oxygens_on_Si": 0.43, "share_of_its_oxygens_on_Hf": 0.29}, "Mo": {"effective_coordination_number": 4.19, "oxygen_bond_angstrom": 1.796, "share_of_its_oxygens_on_Si": 0.28, "share_of_its_oxygens_on_Hf": 0.39}}, "Si_O_Si_bridges": 42, "oxygens_on_one_Si": 12, "O_O_bonds": 0}, "structure_from_the_learned_potentials": {"cell_angstrom": [10.5, 10.5, 30.0], "elements": "O O O O O O O O O Si O O Si Si O Si Si Si O O O O O O O Si O O O O O Si O O O O O O O O O O Si Si Si O Si O O O Si O O O Si Si O O Si Si Si O Si O Si Si O O Si O Si Si O Hf O O Hf Hf Hf O O Hf Hf O O O O Hf O O O O Hf Hf Hf Hf Hf O O O O Hf Hf O O O Hf O Hf O O O Hf Hf O O Hf O O Hf O Hf O O O Hf Hf O O O O O O Hf O O O O O O O O O O Mo O O O O Mo O Ga Ga Ga O Ga O O O O O Mo O O O O O O Mo O", "tags": "01101110110101000101001000100111001000011100110111111101000100000100111121112212122111121122111111222112222212221121222222121221111122122212111111111111111111111111111111", "positions_angstrom": [[2.528, 2.356, 7.967], [2.722, 8.15, 11.152], [9.397, 10.008, 11.181], [9.384, 2.866, 5.695], [2.5, 2.617, 12.367], [0.042, 3.706, 12.0], [7.283, 7.804, 12.877], [5.701, 1.542, 8.353], [4.082, 2.161, 10.33], [1.664, 8.288, 9.924], [9.777, 0.232, 5.964], [10.425, 6.246, 12.416], [1.121, 2.605, 8.741], [6.325, 9.022, 13.25], [4.651, 5.591, 5.425], [5.046, 5.304, 8.579], [5.757, 1.38, 6.74], [10.147, 9.467, 9.877], [10.267, 6.33, 7.78], [6.74, 10.425, 12.54], [6.161, 8.542, 8.082], [0.676, 4.146, 8.585], [2.859, 6.072, 13.358], [8.3, 8.687, 6.413], [2.06, 7.514, 8.565], [2.782, 2.344, 6.349], [0.78, 8.889, 13.785], [6.246, 7.569, 5.639], [6.214, 5.723, 7.547], [0.097, 7.886, 10.217], [1.27, 9.87, 9.692], [7.938, 3.756, 13.789], [2.756, 3.814, 5.661], [6.211, 10.37, 6.266], [6.674, 1.942, 10.72], [10.495, 1.789, 7.9], [9.468, 9.701, 8.419], [2.093, 6.323, 6.256], [4.251, 1.66, 6.127], [5.057, 9.049, 10.352], [1.076, 2.11, 10.262], [7.02, 7.12, 10.27], [6.706, 8.83, 6.585], [8.045, 3.649, 6.281], [3.964, 9.148, 11.546], [5.044, 1.92, 12.752], [3.29, 5.213, 6.243], [5.346, 5.486, 12.477], [0.393, 1.226, 12.78], [4.692, 6.648, 9.395], [3.72, 1.709, 11.837], [5.618, 4.043, 9.421], [3.36, 0.123, 11.781], [8.174, 4.894, 12.474], [1.117, 7.121, 7.294], [6.551, 1.508, 12.282], [1.428, 1.684, 5.7], [7.371, 4.934, 5.453], [9.78, 4.975, 8.546], [0.961, 2.376, 11.861], [6.162, 5.963, 5.942], [6.855, 2.518, 6.304], [9.676, 9.382, 6.848], [8.59, 4.231, 7.721], [10.389, 1.69, 6.268], [5.798, 7.855, 9.508], [3.717, 4.89, 7.774], [0.492, 8.458, 6.603], [4.349, 5.534, 13.717], [9.333, 5.18, 10.111], [5.528, 2.437, 9.673], [9.691, 5.022, 11.68], [3.493, 9.161, 24.575], [3.149, 4.412, 18.871], [1.739, 5.989, 18.936], [8.665, 0.626, 18.783], [1.744, 2.76, 24.145], [1.744, 8.009, 24.143], [0.017, 4.72, 19.025], [6.996, 6.72, 24.511], [2.216, 7.772, 15.65], [3.493, 5.345, 23.044], [5.244, 8.008, 24.143], [10.393, 9.493, 16.722], [0.72, 5.431, 15.22], [6.715, 2.698, 20.142], [7.048, 5.522, 20.917], [10.497, 0.096, 23.044], [3.742, 2.646, 19.755], [5.206, 5.167, 19.065], [10.492, 3.911, 24.568], [5.243, 9.476, 22.755], [1.918, 1.63, 20.36], [5.165, 1.324, 20.336], [5.143, 6.649, 20.467], [10.478, 9.975, 18.717], [7.138, 4.357, 19.099], [1.189, 8.77, 19.62], [10.495, 6.721, 24.511], [3.495, 1.471, 24.517], [1.744, 4.224, 22.753], [7.155, 9.646, 19.063], [1.128, 6.816, 13.839], [8.746, 9.479, 22.751], [1.746, 1.498, 22.563], [8.747, 6.75, 22.557], [8.744, 2.758, 24.138], [10.495, 9.163, 24.569], [8.604, 1.687, 20.457], [6.991, 3.909, 24.564], [5.241, 1.496, 22.557], [6.995, 1.469, 24.508], [8.591, 6.984, 20.437], [1.956, 7.201, 20.476], [5.244, 6.747, 22.56], [1.392, 3.531, 19.973], [5.242, 2.759, 24.138], [8.743, 4.228, 22.75], [8.75, 1.5, 22.555], [10.493, 5.344, 23.043], [1.746, 6.746, 22.56], [6.994, 0.093, 23.042], [1.511, 1.002, 18.444], [3.494, 3.912, 24.571], [9.395, 3.987, 17.241], [6.993, 5.345, 23.043], [3.494, 0.094, 23.049], [8.629, 5.832, 18.822], [3.738, 2.883, 17.033], [7.755, 9.078, 17.227], [3.752, 7.981, 20.329], [3.438, 0.392, 20.968], [1.747, 9.473, 22.751], [8.745, 8.011, 24.139], [7.059, 0.249, 20.929], [3.494, 6.72, 24.515], [10.494, 1.47, 24.515], [5.242, 4.226, 22.749], [3.413, 5.437, 20.882], [6.994, 9.161, 24.568], [5.528, 0.21, 18.796], [6.685, 7.911, 19.99], [9.079, 3.484, 19.819], [0.018, 0.726, 20.72], [5.312, 3.26, 15.903], [4.212, 4.168, 14.614], [9.08, 8.743, 19.674], [4.649, 8.148, 17.344], [4.896, 6.676, 14.862], [0.142, 3.876, 15.984], [9.345, 3.685, 14.593], [6.838, 6.351, 11.916], [10.121, 10.124, 12.855], [1.316, 9.512, 15.523], [9.054, 10.246, 14.411], [2.375, 1.571, 16.825], [7.677, 2.33, 13.088], [10.423, 5.965, 20.807], [0.956, 2.312, 15.724], [1.349, 4.088, 17.483], [2.666, 0.116, 15.831], [8.362, 9.017, 15.535], [9.024, 7.498, 15.17], [6.398, 3.643, 17.31], [6.618, 9.165, 14.868], [6.74, 4.149, 14.76], [4.745, 8.715, 12.914], [5.648, 1.694, 15.454], [3.83, 7.129, 16.28], [3.568, 5.606, 17.074]]}, "structure_after_r2SCAN": {"cell_angstrom": [10.5, 10.5, 30.0], "elements": "O O O O O O O O O Si O O Si Si O Si Si Si O O O O O O O Si O O O O O Si O O O O O O O O O O Si Si Si O Si O O O Si O O O Si Si O O Si Si Si O Si O Si Si O O Si O Si Si O Hf O O Hf Hf Hf O O Hf Hf O O O O Hf O O O O Hf Hf Hf Hf Hf O O O O Hf Hf O O O Hf O Hf O O O Hf Hf O O Hf O O Hf O Hf O O O Hf Hf O O O O O O Hf O O O O O O O O O O Mo O O O O Mo O Ga Ga Ga O Ga O O O O O Mo O O O O O O Mo O", "tags": "01101110110101000101001000100111001000011100110111111101000100000100111121112212122111121122111111222112222212221121222222121221111122122212111111111111111111111111111111", "positions_angstrom": [[2.528, 2.356, 7.967], [2.67, 8.25, 11.182], [9.43, 10.213, 11.098], [9.384, 2.866, 5.695], [2.528, 2.726, 12.341], [0.119, 3.89, 11.961], [7.351, 7.982, 12.884], [5.701, 1.542, 8.353], [4.106, 2.184, 10.318], [1.671, 8.354, 9.888], [9.777, 0.232, 5.964], [10.449, 6.423, 12.332], [1.121, 2.605, 8.741], [6.343, 9.174, 13.212], [4.651, 5.591, 5.425], [5.046, 5.304, 8.579], [5.757, 1.38, 6.74], [10.184, 9.571, 9.851], [10.267, 6.33, 7.78], [6.765, 10.568, 12.493], [6.161, 8.542, 8.082], [0.676, 4.146, 8.585], [2.936, 6.347, 13.275], [8.3, 8.687, 6.413], [2.06, 7.514, 8.565], [2.782, 2.344, 6.349], [0.69, 9.166, 13.719], [6.246, 7.569, 5.639], [6.214, 5.723, 7.547], [0.108, 8.002, 10.237], [1.31, 9.934, 9.602], [7.907, 3.983, 13.745], [2.756, 3.814, 5.661], [6.211, 10.37, 6.266], [6.707, 2.033, 10.71], [10.495, 1.789, 7.9], [9.468, 9.701, 8.419], [2.093, 6.323, 6.256], [4.251, 1.66, 6.127], [4.979, 9.104, 10.28], [1.073, 2.151, 10.276], [7.045, 7.272, 10.268], [6.706, 8.83, 6.585], [8.045, 3.649, 6.281], [3.95, 9.24, 11.515], [5.056, 2.028, 12.749], [3.29, 5.213, 6.243], [5.386, 5.707, 12.393], [0.358, 1.447, 12.824], [4.715, 6.648, 9.413], [3.736, 1.792, 11.834], [5.631, 4.057, 9.411], [3.354, 0.209, 11.8], [8.2, 5.07, 12.419], [1.117, 7.121, 7.294], [6.572, 1.656, 12.281], [1.428, 1.684, 5.7], [7.371, 4.934, 5.453], [9.78, 4.975, 8.546], [0.982, 2.525, 11.856], [6.162, 5.963, 5.942], [6.855, 2.518, 6.304], [9.676, 9.382, 6.848], [8.59, 4.231, 7.721], [10.389, 1.69, 6.268], [5.777, 7.895, 9.502], [3.717, 4.89, 7.774], [0.492, 8.458, 6.603], [4.403, 5.755, 13.638], [9.326, 5.257, 10.084], [5.547, 2.46, 9.656], [9.724, 5.169, 11.644], [3.135, 10.03, 24.415], [2.824, 5.24, 18.861], [1.385, 6.794, 18.741], [8.351, 1.422, 18.614], [1.386, 3.629, 23.985], [1.386, 8.878, 23.982], [-0.299, 5.475, 18.846], [6.638, 7.589, 24.351], [2.236, 8.166, 15.463], [3.135, 6.214, 22.884], [4.886, 8.877, 23.983], [10.22, 9.97, 16.63], [0.716, 5.882, 15.049], [6.368, 3.513, 20.058], [6.708, 6.361, 20.774], [10.139, 0.964, 22.884], [3.383, 3.411, 19.514], [4.88, 5.962, 18.963], [10.134, 4.779, 24.408], [4.884, 10.344, 22.595], [1.548, 2.415, 20.199], [4.825, 2.126, 20.156], [4.821, 7.508, 20.288], [10.128, 10.712, 18.54], [6.806, 5.139, 18.967], [0.809, 9.582, 19.557], [10.137, 7.59, 24.351], [3.137, 2.339, 24.357], [1.386, 5.093, 22.593], [6.828, 10.456, 18.892], [1.212, 7.155, 13.612], [8.388, 10.348, 22.591], [1.388, 2.367, 22.403], [8.389, 7.619, 22.397], [8.386, 3.627, 23.978], [10.137, 10.031, 24.409], [8.262, 2.482, 20.293], [6.633, 4.778, 24.404], [4.882, 2.365, 22.397], [6.637, 2.338, 24.348], [8.262, 7.775, 20.267], [1.591, 7.998, 20.307], [4.886, 7.616, 22.399], [1.029, 4.326, 19.926], [4.884, 3.628, 23.978], [8.385, 5.096, 22.59], [8.391, 2.368, 22.395], [10.135, 6.213, 22.883], [1.388, 7.615, 22.399], [6.636, 0.962, 22.882], [1.195, 1.672, 18.316], [3.136, 4.78, 24.41], [9.258, 4.762, 17.062], [6.635, 6.213, 22.882], [3.136, 0.962, 22.888], [8.294, 6.608, 18.659], [3.68, 3.1, 16.724], [7.571, 9.762, 17.169], [3.383, 8.778, 20.133], [3.099, 1.227, 20.817], [1.389, 10.342, 22.591], [8.387, 8.88, 23.979], [6.707, 1.061, 20.759], [3.136, 7.588, 24.354], [10.136, 2.338, 24.354], [4.883, 5.094, 22.588], [3.059, 6.262, 20.735], [6.636, 10.029, 24.408], [5.192, 1.008, 18.621], [6.354, 8.743, 19.851], [8.732, 4.265, 19.634], [-0.338, 1.537, 20.593], [5.259, 3.544, 15.836], [4.193, 4.379, 14.472], [8.735, 9.559, 19.579], [4.582, 8.441, 17.258], [4.946, 6.87, 14.816], [0.076, 4.416, 15.897], [9.321, 4.019, 14.531], [6.917, 6.529, 11.91], [10.037, 10.374, 12.791], [1.175, 9.82, 15.459], [8.916, 10.482, 14.284], [2.21, 1.969, 16.705], [7.674, 2.526, 13.08], [10.084, 6.765, 20.648], [0.882, 2.84, 15.689], [1.179, 4.685, 17.458], [2.482, 0.443, 15.833], [8.249, 9.386, 15.543], [8.876, 7.825, 15.409], [6.172, 4.258, 17.255], [6.515, 9.37, 14.831], [6.704, 4.441, 14.66], [4.78, 8.819, 12.853], [5.852, 2.012, 15.511], [3.807, 7.464, 16.115], [3.35, 5.988, 16.918]]}, "run_times": ["melt and quench of 2 cells with the learned potential PET-MAD, 64 runs (170 atoms): 2,516 to 6,238 s each on 4 vCPUs (AMD EPYC, Intel Xeon).", "r²SCAN relaxation, 128 runs (170 atoms): 104 to 777 s each on 16 vCPUs (AMD EPYC, Intel Xeon).", "HSE06 single point, 4 runs (170 atoms): 717 to 987 s each on 16 vCPUs (AMD EPYC, Intel Xeon)."]}